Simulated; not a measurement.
{"formula": "Ag8SnSe6", "space_group": "Pmn2_1", "property": "relaxed structure and ground state", "method": {"name": "rVV10", "program": "VASP 6.6.1", "in_general": "The crystal is relaxed with density functional theory in VASP, a plane-wave PAW code, using rVV10, a nonlocal van der Waals functional, with spin. DFT starts from a learned potential's guess (PET-MAD or PET-OMat) where that lies near the starting structure, and from the starting structure too where the guess goes far. A few collinear magnetic orders are tried wherever a moment survives, and the relaxation keeps the starting symmetry unless such an order lowers it. All this is at 0 K, for perfectly ordered crystals, without zero-point energy, spin–orbit coupling or a Hubbard U. VASP gives the energies, forces and stresses, and our own optimiser moves the atoms and the cell, with the stress corrected for the finite cutoff."}, "structure": {"cell": {"a": 8.18, "b": 7.896, "c": 11.186}, "sites": [["Ag", "2a", 0, 0.1306, 0], ["Ag", "2a", 0, 0.2061, 0.4245], ["Ag", "4b", 0.2201, 0.6683, 0.0949], ["Ag", "4b", 0.2125, 0.6116, 0.8258], ["Ag", "4b", 0.1913, 0.0379, 0.2205], ["Sn", "2a", 0, 0.7478, 0.4757], ["Se", "2a", 0, 0.326, 0.1999], ["Se", "2a", 0, 0.5005, 0.6274], ["Se", "2a", 0, 0.7963, 0.9553], ["Se", "2a", 0, 1.0084, 0.6138], ["Se", "4b", 0.2395, 0.2515, 0.8469]], "relaxed_in": "rVV10", "starting_structure": "a measured one from the Crystallography Open Database", "before_relaxation": {"space_group": "Pmn2_1", "cell": {"a": 7.917, "b": 7.822, "c": 11.045}, "sites": [["Ag", "2a", 0, 0.1106, 0], ["Ag", "2a", 0, 0.2229, 0.4368], ["Ag", "4b", 0.1839, 0.6562, 0.1106], ["Ag", "4b", 0.2044, 0.6023, 0.8099], ["Ag", "4b", 0.2058, 0.0287, 0.2284], ["Sn", "2a", 0, 0.7501, 0.4726], ["Se", "2a", 0, 0.303, 0.1999], ["Se", "2a", 0, 0.497, 0.6628], ["Se", "2a", 0, 0.784, 0.9569], ["Se", "2a", 0, 0.992, 0.6109], ["Se", "4b", 0.2387, 0.2485, 0.8506]]}}, "values": {"volume_Å3_per_atom": 24.08, "density_g_per_cm3": 6.69, "formation_energy_eV_per_atom": -0.108, "band_gap_eV": 0.0, "magnetic_order": "none"}, "measured": ["Measured at an unlisted temperature: a = 7.917 Å, b = 7.822 Å and c = 11.045 Å (Gulay et al., Journal of Alloys and Compounds, 2002; COD 1509989). The relaxed volume is 5.6% larger. In the measured cell, the relaxed fractional coordinates put the farthest atom 0.34 Å from its measured place. One Ag atom's nearest neighbours in the measured crystal include Se at 2.44 Å, and in the relaxed one those two lie 2.95 Å apart."], "notes_on_the_results": {"notes": ["Relaxed Ag₈SnSe₆: space group Pmn2_1, 30 atoms in the primitive cell, 24.08 Å³ per atom, 6.69 g/cm³", "Neighbours: Ag1 has 4 Se (1 at 2.69, 1 at 2.72 and 2 at 2.77 Å) and 2 Ag at 3.01 Å [AgSe₄, with angles of 90, 103, 108 and 135°]. Ag2 has 3 Se (1 at 2.63, 1 at 2.69 and 1 at 3.25 Å) and 6 Ag (2 at 2.97, 2 at 3.07 and 2 at 3.14 Å). Ag3 has 5 Se (3 at 2.59 to 2.91 and 2 at 3.44 to 3.45 Å) and 4 Ag at 3.04 to 3.44 Å. Ag4 has 4 Se at 2.69 to 2.95 Å and 5 Ag at 2.97 to 3.48 Å. Ag5 has 3 Se (1 at 2.75, 1 at 2.77 and 1 at 2.82 Å) and 5 Ag at 3.01 to 3.25 Å. Sn has 4 Se (3 at 2.57 and 1 at 2.59 Å) [SnSe₄ tetrahedron, angles 102 to 112°]. Se1 has 8 Ag (6 at 2.69 to 2.79 and 2 at 3.45 Å). Se2 has 1 Sn at 2.59 Å and 5 Ag (2 at 2.67, 2 at 2.95 and 1 at 3.25 Å). Se3 has 5 Ag (2 at 2.59 and 3 at 2.69 Å). Se4 has 1 Sn at 2.57 Å and 5 Ag (1 at 2.63, 2 at 2.82 and 2 at 3.44 Å). Se5 has 1 Sn at 2.57 Å and 4 Ag at 2.75 to 2.91 Å. The shortest Ag–Sn distance is 3.66 Å.", "DFT ends in this structure both from the starting structure and from a learned potential's guess.", "Formation energy: −0.108 eV per atom, from fcc Ag (space group Fm-3m), grey Sn (space group Fd-3m) and trigonal Se (space group P3_121).", "Magnetism: no moments. No lower state came from starting with parallel spins.", "Band gap (rVV10): none, or under 0.05 eV, as the valence and conduction bands touch or nearly do. The density of states at the Fermi level, averaged over about 0.1 eV, is under 0.02 per eV per atom."]}, "run_times": {"this_calculation": ["The learned potential PET-MAD, first guess at the structure, which DFT may not use (30 atoms): 13 s on 4 vCPUs (AMD EPYC).", "VASP, rVV10 single point, 5 runs (30 atoms): from 4.0 min (8 k-points, spin-polarised, light settings) to 11 min (72 k-points) on 32 vCPUs, summing to 34 min.", "The learned potential PET-OMat, finite-difference Hessian to precondition DFT's relaxation, 2 runs (30 atoms): 10 to 14 s each on 4 vCPUs.", "VASP, rVV10 relaxation, 2 runs (30 atoms): 33 min (36 k-points, 6 steps) and 67 min (18 k-points, 19 steps) on 32 vCPUs (Intel Xeon).", "VASP, rVV10 single point with band energies (30 atoms, 72 k-points, bands at 209 k-points): 84 min on 32 vCPUs (AMD EPYC).", "Together these used 117 vCPU-hours."]}}